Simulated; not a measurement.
{"material": "amorphous SiO₂/largely crystalline HfO₂ with an oxide layer of 75% Sn and 25% Nd", "family": "dipole layers between amorphous silica and largely crystalline hafnia", "design": {"dopant": "Sn", "codopant": "Nd", "share": 25}, "added_cations_1e14_per_cm2": {"Nd": 1.81, "Sn": 5.44}, "method": "Learned potentials made this structure. NEP89 quenched the two films, and PET-MAD relaxed them, and then, with every mass set to 25 u, melted the middle of the stack at 5000 K, held it at 3200 K for 4.5 ps, cooled it to 1400 K in 9 ps and then to 100 K, and relaxed it. r²SCAN in our DFT code at 500 eV (PAW, Γ point, dipole correction) then relaxed it for up to 12 steps, towards 0.12 eV/Å. Atoms tagged 0 stayed where the potentials put them, and those tagged 2 moved as one body. The undoped stacks' and crystalline oxides' values were calculated beforehand in our DFT code, with the same PAW files. A threshold shift is the vacuum step of a blank, which is the same stack with a layer of HfO₂, less this stack's. The learned potential is poor for open 4f shells, so it melted La in place of Nd, and only the DFT relaxation tells the two apart. There Nd is trivalent, with its 4f electrons held in the core, so their levels are left out of the gap.", "check_against_measurements": "This method missed its check: for six elements, differences between mean shifts were 0.32 V off, where 0.25 was allowed and predicting no change gives 0.44. That supports a large change's direction, and not its size. The other quantities are unchecked. No measured shift was compared for Nd. No measured shift was compared for Sn.", "limits": "There is no silicon channel, gate metal or fixed charge, and the layer was put at the interface by hand. The potentials have no explicit long-range electrostatics. PET-MAD's energies favour large dipoles more than r²SCAN's do, so it probably exaggerates differences between layers. The slab's free faces can set its gap. The melt's height is fixed by an assumed volume for each oxide, which the added thickness mostly repeats.", "note": "This is one small glass. Its step scatters from glass to glass by 0.6 to 1.2 V, depending on the layer, so only the mean of many is a prediction. A state's shares are as our DFT code divides it among the atoms, and another division would give other shares.", "caution": "Some of these results are doubtful; see the notes after them.", "zero_of_the_shifts": "The blank only adds HfO₂ to HfO₂, which should shift nothing, yet its vacuum step lies 0.26 ± 0.05 V from that of the stack with no layer, for an unknown cause. So the zero of these shifts is unsure by about that much, and those from the blank were mostly more negative than the measured ones. This layer's mean shift is negative from the blank and positive from the stack with no layer, so the calculation doesn't show which way it moves a threshold.", "threshold_shift_of_all_cells_V": {"mean": -0.174, "standard_error": 0.07, "cells": 122, "mean_from_the_stack_with_no_layer": 0.072}, "r2SCAN": {"vacuum_step_hafnia_less_silica_eV": -0.769, "slab_gap_eV": 2.448, "highest_filled_state_shares": {"Si": 0.0, "O": 0.95, "Hf": 0.04, "Sn": 0.0, "Nd": 0.0}, "lowest_empty_state_shares": {"Si": 0.04, "O": 0.57, "Hf": 0.02, "Sn": 0.37, "Nd": 0.01}, "threshold_shift_V": 0.148, "largest_force_left_eV_per_angstrom": 0.065, "dopants": {"Nd": {"effective_coordination_number": 4.95, "oxygen_bond_angstrom": 2.37, "share_of_its_oxygens_on_Si": 0.36, "share_of_its_oxygens_on_Hf": 0.64}, "Sn": {"effective_coordination_number": 5.23, "oxygen_bond_angstrom": 2.042, "share_of_its_oxygens_on_Si": 0.43, "share_of_its_oxygens_on_Hf": 0.57}}, "Si_O_Si_bridges": 40, "oxygens_on_one_Si": 16, "O_O_bonds": 0}, "structure_from_the_learned_potentials": {"cell_angstrom": [10.5, 10.5, 30.0], "elements": "Si O O Si Si O O O O Si O O O Si O Si O Si O O O O Si O Si Si Si Si O O Si O O O Si Si Si Si O O O O Si O O O Si O O O O O O O O Si O O O O O O O O O Si O Si O Si O Si O O O Hf O O Hf O Hf Hf Hf O O Hf Hf O Hf O O O Hf O Hf O O O O O Hf Hf O O Hf O Hf O O O O O O Hf Hf O O Hf O O O O O Hf O Hf O O O Hf O Hf O O O Hf Hf O O Hf O O O O Sn Nd O O O O O O O O O O O Sn O Nd Sn Sn O Sn O Sn O", "tags": "01111010111010101101110001110011001101001000010100111111110111100010000121221121212121122221121111212221221111211112212212112222221221121211212111111111111111111111111", "positions_angstrom": [[6.169, 8.598, 8.726], [0.25, 0.172, 11.579], [9.984, 3.138, 10.032], [9.315, 10.153, 11.073], [7.228, 3.012, 14.504], [3.147, 6.063, 6.967], [0.722, 1.63, 13.584], [7.966, 6.501, 6.224], [5.563, 5.856, 11.968], [7.831, 9.026, 13.297], [10.213, 3.855, 12.542], [3.481, 0.656, 8.387], [1.531, 7.366, 11.767], [1.668, 5.991, 7.657], [8.576, 9.122, 17.259], [1.436, 3.488, 6.358], [3.606, 0.18, 15.173], [8.565, 7.456, 17.383], [7.749, 8.847, 8.918], [1.342, 7.13, 14.674], [4.926, 1.257, 10.408], [0.891, 9.592, 15.341], [9.06, 3.06, 6.704], [9.16, 4.525, 7.348], [2.323, 1.757, 8.575], [0.093, 4.25, 11.031], [5.126, 4.458, 12.732], [1.293, 6.27, 10.631], [2.502, 4.258, 5.345], [5.231, 5.897, 5.567], [8.623, 7.69, 9.691], [10.188, 5.792, 10.64], [0.892, 1.212, 9.096], [1.892, 6.64, 9.137], [6.291, 7.167, 11.375], [10.129, 2.821, 13.779], [6.396, 6.218, 6.711], [2.139, 10.478, 15.956], [6.425, 4.864, 7.648], [9.197, 1.808, 7.737], [4.641, 7.607, 15.559], [5.918, 7.503, 7.567], [6.14, 3.351, 7.071], [2.119, 2.193, 7.022], [5.834, 2.175, 8.141], [2.958, 2.838, 9.583], [3.899, 4.96, 5.995], [5.544, 8.026, 10.173], [10.445, 3.09, 5.764], [4.702, 3.563, 6.322], [1.809, 1.452, 16.484], [4.428, 3.58, 11.574], [1.698, 4.699, 11.054], [5.765, 10.267, 17.014], [6.631, 8.103, 12.693], [3.771, 2.318, 10.897], [6.378, 3.528, 13.225], [8.863, 0.708, 9.961], [7.493, 2.953, 6.189], [4.1, 4.666, 13.944], [7.712, 6.798, 10.694], [9.632, 8.637, 10.561], [2.655, 1.567, 11.819], [9.209, 6.753, 8.555], [0.376, 6.528, 6.737], [5.028, 0.92, 8.805], [8.163, 10.188, 12.21], [9.854, 1.72, 9.22], [5.696, 10.062, 8.305], [9.309, 6.097, 7.107], [1.32, 4.409, 7.718], [1.482, 0.703, 12.485], [7.37, 10.126, 22.837], [9.367, 1.364, 16.547], [2.116, 2.391, 24.603], [5.62, 3.762, 23.127], [9.356, 8.831, 20.978], [7.47, 4.976, 19.46], [3.872, 6.346, 24.23], [2.128, 0.859, 20.793], [2.12, 3.761, 23.13], [9.059, 9.926, 19.303], [9.119, 9.012, 23.13], [6.524, 2.832, 18.214], [5.622, 5.2, 24.654], [7.177, 2.451, 20.225], [0.248, 7.422, 20.503], [7.368, 7.6, 22.646], [0.372, 6.347, 24.23], [0.367, 7.599, 22.646], [9.12, 7.642, 24.603], [5.237, 8.958, 21.042], [2.1, 9.934, 19.286], [5.621, 10.451, 24.653], [2.312, 4.38, 19.096], [5.565, 3.36, 21.031], [9.262, 6.111, 21.158], [4.593, 8.183, 18.705], [2.117, 7.641, 24.605], [7.142, 6.697, 17.133], [2.119, 9.011, 23.131], [7.371, 6.347, 24.229], [3.864, 7.599, 22.647], [9.791, 6.972, 16.437], [0.37, 1.098, 24.228], [0.37, 10.125, 22.84], [0.307, 1.894, 20.609], [5.701, 6.251, 20.948], [2.146, 8.468, 20.795], [5.06, 4.834, 17.008], [0.366, 2.349, 22.644], [2.006, 3.945, 17.094], [0.168, 3.616, 15.087], [9.531, 4.791, 19.497], [7.493, 6.907, 20.568], [9.12, 10.45, 24.653], [3.863, 2.349, 22.644], [4.376, 6.673, 17.35], [0.371, 4.876, 22.84], [2.12, 10.45, 24.654], [2.167, 3.492, 20.976], [5.617, 2.392, 24.599], [0.86, 5.74, 19.598], [4.153, 7.308, 20.605], [2.122, 5.199, 24.655], [3.87, 1.098, 24.228], [9.117, 2.392, 24.599], [3.87, 4.875, 22.84], [5.617, 7.642, 24.602], [9.12, 3.763, 23.128], [9.147, 3.419, 20.92], [7.37, 1.098, 24.226], [3.869, 10.125, 22.84], [0.582, 8.488, 18.699], [0.456, 3.156, 19.022], [5.619, 9.013, 23.129], [3.976, 1.942, 20.616], [7.365, 2.351, 22.643], [3.57, 5.914, 19.219], [0.182, 2.774, 16.959], [9.121, 5.201, 24.653], [5.826, 0.975, 20.532], [7.371, 4.878, 22.838], [0.381, 0.467, 19.023], [1.006, 7.935, 16.646], [2.162, 5.054, 14.964], [7.461, 4.248, 15.474], [9.269, 8.349, 13.612], [6.506, 1.794, 15.389], [3.913, 0.379, 19.002], [3.751, 2.98, 18.949], [2.089, 9.825, 13.042], [8.606, 2.332, 13.922], [8.958, 1.004, 20.586], [7.502, 0.591, 18.63], [7.072, 9.652, 14.663], [2.447, 6.569, 16.911], [7.12, 4.609, 17.401], [2.448, 9.451, 17.219], [4.456, 2.409, 16.937], [7.648, 0.471, 16.572], [0.761, 8.384, 13.325], [9.034, 6.97, 18.905], [5.714, 9.879, 19.248], [7.29, 8.665, 19.518], [5.141, 9.417, 15.335], [9.173, 4.145, 17.591]]}, "structure_after_r2SCAN": {"cell_angstrom": [10.5, 10.5, 30.0], "elements": "Si O O Si Si O O O O Si O O O Si O Si O Si O O O O Si O Si Si Si Si O O Si O O O Si Si Si Si O O O O Si O O O Si O O O O O O O O Si O O O O O O O O O Si O Si O Si O Si O O O Hf O O Hf O Hf Hf Hf O O Hf Hf O Hf O O O Hf O Hf O O O O O Hf Hf O O Hf O Hf O O O O O O Hf Hf O O Hf O O O O O Hf O Hf O O O Hf O Hf O O O Hf Hf O O Hf O O O O Sn Nd O O O O O O O O O O O Sn O Nd Sn Sn O Sn O Sn O", "tags": "01111010111010101101110001110011001101001000010100111111110111100010000121221121212121122221121111212221221111211112212212112222221221121211212111111111111111111111111", "positions_angstrom": [[6.169, 8.598, 8.726], [0.399, 0.176, 11.53], [9.999, 3.134, 10.036], [9.459, 10.144, 11.069], [7.482, 3.011, 14.502], [3.147, 6.063, 6.967], [0.875, 1.496, 13.638], [7.966, 6.501, 6.224], [5.681, 5.862, 12.029], [8.074, 8.972, 13.318], [10.47, 3.768, 12.557], [3.481, 0.656, 8.387], [1.645, 7.323, 11.756], [1.668, 5.991, 7.657], [8.967, 9.037, 17.271], [1.436, 3.488, 6.358], [3.976, 0.05, 15.122], [8.972, 7.37, 17.402], [7.749, 8.847, 8.918], [1.698, 7.07, 14.669], [4.966, 1.247, 10.402], [1.261, 9.507, 15.383], [9.06, 3.06, 6.704], [9.16, 4.525, 7.348], [2.323, 1.757, 8.575], [0.186, 4.21, 11.029], [5.296, 4.425, 12.758], [1.337, 6.242, 10.63], [2.502, 4.258, 5.345], [5.231, 5.897, 5.567], [8.66, 7.72, 9.68], [10.238, 5.756, 10.697], [0.892, 1.212, 9.096], [1.892, 6.64, 9.137], [6.391, 7.185, 11.423], [10.374, 2.758, 13.81], [6.396, 6.218, 6.711], [2.544, 10.371, 15.959], [6.425, 4.864, 7.648], [9.197, 1.808, 7.737], [5.091, 7.511, 15.614], [5.918, 7.503, 7.567], [6.14, 3.351, 7.071], [2.119, 2.193, 7.022], [5.834, 2.175, 8.141], [3.012, 2.824, 9.577], [3.899, 4.96, 5.995], [5.612, 8.023, 10.212], [10.445, 3.09, 5.764], [4.702, 3.563, 6.322], [2.24, 1.347, 16.488], [4.582, 3.562, 11.585], [1.784, 4.671, 10.963], [6.132, 10.239, 17.041], [6.806, 8.108, 12.738], [3.847, 2.339, 10.898], [6.587, 3.54, 13.247], [8.913, 0.69, 9.986], [7.493, 2.953, 6.189], [4.286, 4.563, 13.992], [7.795, 6.825, 10.713], [9.728, 8.648, 10.484], [2.749, 1.605, 11.844], [9.209, 6.753, 8.555], [0.376, 6.528, 6.737], [5.028, 0.92, 8.805], [8.355, 10.155, 12.246], [9.854, 1.72, 9.22], [5.696, 10.062, 8.305], [9.309, 6.097, 7.107], [1.32, 4.409, 7.718], [1.623, 0.654, 12.474], [7.835, 9.968, 22.84], [9.746, 1.279, 16.504], [2.581, 2.233, 24.606], [6.085, 3.604, 23.13], [9.823, 8.697, 20.974], [7.924, 4.844, 19.45], [4.337, 6.188, 24.233], [2.561, 0.72, 20.809], [2.585, 3.603, 23.133], [9.511, 9.792, 19.302], [9.584, 8.854, 23.133], [6.972, 2.694, 18.181], [6.088, 5.042, 24.656], [7.629, 2.299, 20.223], [0.704, 7.281, 20.514], [7.834, 7.442, 22.649], [0.837, 6.189, 24.233], [0.832, 7.441, 22.648], [9.585, 7.484, 24.606], [5.702, 8.794, 21.046], [2.543, 9.808, 19.311], [6.087, 10.293, 24.656], [2.75, 4.234, 19.098], [6.024, 3.21, 21.02], [9.712, 5.97, 21.148], [5.056, 8.033, 18.704], [2.582, 7.483, 24.608], [7.561, 6.587, 17.179], [2.584, 8.853, 23.134], [7.837, 6.189, 24.232], [4.33, 7.441, 22.65], [10.196, 6.904, 16.44], [0.835, 0.94, 24.231], [0.835, 9.967, 22.842], [0.754, 1.761, 20.609], [6.152, 6.098, 20.94], [2.605, 8.324, 20.802], [5.479, 4.694, 17.027], [0.831, 2.191, 22.646], [2.442, 3.827, 17.075], [0.497, 3.527, 15.101], [9.979, 4.66, 19.494], [7.94, 6.774, 20.575], [9.585, 10.292, 24.656], [4.328, 2.191, 22.647], [4.78, 6.535, 17.36], [0.837, 4.718, 22.843], [2.586, 10.292, 24.657], [2.613, 3.355, 20.974], [6.082, 2.234, 24.602], [1.303, 5.609, 19.586], [4.609, 7.157, 20.613], [2.588, 5.041, 24.658], [4.335, 0.94, 24.231], [9.582, 2.234, 24.602], [4.335, 4.717, 22.843], [6.083, 7.484, 24.604], [9.585, 3.605, 23.13], [9.61, 3.28, 20.915], [7.836, 0.94, 24.229], [4.334, 9.967, 22.843], [1.032, 8.371, 18.703], [0.902, 3.03, 19.011], [6.084, 8.855, 23.132], [4.425, 1.796, 20.62], [7.83, 2.193, 22.646], [3.988, 5.786, 19.218], [0.601, 2.636, 16.968], [9.586, 5.043, 24.656], [6.273, 0.831, 20.538], [7.836, 4.72, 22.84], [0.828, 0.36, 19.005], [1.415, 7.847, 16.671], [2.397, 4.976, 15.037], [7.821, 4.239, 15.452], [9.516, 8.274, 13.567], [6.799, 1.799, 15.421], [4.352, 0.218, 19.059], [4.179, 2.831, 18.956], [2.266, 9.776, 12.978], [8.838, 2.311, 13.916], [9.416, 0.861, 20.595], [7.947, 0.479, 18.662], [7.417, 9.612, 14.717], [2.848, 6.462, 16.886], [7.55, 4.498, 17.405], [2.89, 9.347, 17.214], [4.854, 2.362, 16.921], [7.999, 0.462, 16.618], [1.008, 8.313, 13.37], [9.484, 6.866, 18.908], [6.159, 9.734, 19.265], [7.746, 8.546, 19.538], [5.514, 9.334, 15.386], [9.608, 4.024, 17.578]]}, "notes_on_the_results": {"known_limit": "Where our DFT code holds a lanthanide's 4f shell in the core, it uses pslibrary's PAW files with an added f projector. That projector was set by agreement with VASP, so a repeat in VASP isn't wholly independent. "}, "run_times": ["melt and quench of 2 cells with the learned potential PET-MAD, 64 runs (167 atoms): 2,183 to 5,127 s each on 4 vCPUs (AMD EPYC, Intel Xeon).", "r²SCAN relaxation in our DFT code, 128 runs (167 atoms): 126 to 1,354 s each on 16 vCPUs (AMD EPYC, Intel Xeon).", "HSE06 single point in our DFT code, 3 runs (167 atoms): 932 to 1,155 s each on 16 vCPUs (Intel Xeon)."]}